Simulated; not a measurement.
{"material": "amorphous Hf₆₁Zr₃₂Y₇ oxide", "family": "amorphous high-κ oxides", "design": {"base": "Hf", "second": "Zr", "second_percent": 32, "third": "Y", "third_percent": 7, "fourth": null, "fourth_percent": 0, "nitrogen": 0}, "nominal_atomic_percent": {"Hf": 20.57, "O": 66.27, "Y": 2.36, "Zr": 10.79}, "method": "One cell of this glass, which learned potentials quenched from the melt and DFT then relaxed. One cell's values scatter about the glass's. Springs kept the hot anions from pairing. So fast a quench leaves more disorder than a real glass has, and the composition may really crystallise or unmix. VASP then calculated the cells in r²SCAN+rVV10 at one k-point, without spin. A cell counts as relaxed if no force is over 0.15 eV/Å. A learned potential proposes how the ions follow a strain or a field, and directions in which it slides are pinned. That can leave one cell's modulus a fifth too high. The moduli are Voigt's averages, an upper bound. Neighbours are counted within 1.32 times the cation's usual distance to its three nearest anions, and their means are over the cations. The mean bond length averages each kind of bond's median. The formation energy is from the elements' crystals and molecules, whose runs had their own cutoff and k-meshes, with no correction. The electrons' responses are plain r²SCAN's. The spectrum is of independent electrons on a finer mesh, with the empty bands raised by HSE06's shift. Tauc's line is fitted where α is 30,000 to 200,000 per cm, and no gap is given where it ends well below the cells' lowest transitions. The index is at 633 nm, from ε∞ in a finite field, with that spectrum's dispersion.", "check_against_measurements": {"summary": "Against measurements on dense films and bulk glasses of oxides and oxynitrides, this method's mean error, and its root-mean-square error in a change, were: density 1% low and 5% (45 cases); Young's modulus 18% low and 21% (29 cases); index 1% high and 3% (34 cases); dielectric constant κ 3% low and 37% (76 cases); Tauc gap 13% low and 23% (31 cases, and 1 with no value). Over amorphous materials of all sorts, they were 1% high and 2% for 50 bond lengths, and 1% high and 13% for 53 coordination numbers. No formation energy or thermal conductivity was compared.", "properties": {"density": {"bar": "met", "least_change_taken_as_resolved": "12%"}, "Young's modulus": {"bar": "missed, with an error in a change of 21% (23% among films), against a bar of 11% and 64% for predicting no change", "least_change_taken_as_resolved": "26%"}, "refractive index": {"bar": "missed, with an error in a change of 4.1% among films, against a bar of 3.5% and 19% for predicting no change", "least_change_taken_as_resolved": "7%"}, "dielectric constant κ": {"bar": "missed, with an error in a change of 37% (45% among films), against a bar of 15% and 90% for predicting no change", "least_change_taken_as_resolved": "57%"}, "Tauc gap": {"bar": "missed, with an error in a change of 23%, against a bar of 9% and 39% for predicting no change", "least_change_taken_as_resolved": "26%"}, "mean bond length": {"bar": "missed, with an error in a change of 2.7% among films, against a bar of 2% and 22% for predicting no change", "least_change_taken_as_resolved": "4%"}, "mean coordination number": {"bar": "missed, with an error in a change of 13% (15% among films), against a bar of 10% and 69% for predicting no change", "least_change_taken_as_resolved": "17%"}}}, "known_limit": "In the comparison with measurements, five of nine films with much La or Zr had a calculated κ of 1.6 to 1.8 times the measured one, though two of LaLuO₃ had a third too little. So a rise in κ that comes from adding either may not be real.", "atoms_in_the_cell": {"Hf": 20, "O": 66, "Y": 4, "Zr": 10}, "density_g_per_cm3": 7.819, "youngs_modulus_gpa": 154.291, "mean_coordination": 6.441, "mean_bond_length_angstrom": 2.141, "formation_energy_ev_per_atom": -3.726, "static_dielectric_constant": 20.833, "refractive_index": 2.115, "tauc_gap_ev": 5.221, "bulk_modulus_gpa": 139.978, "shear_modulus_gpa": 58.608, "electronic_dielectric_constant": 4.334, "hse06_gap_between_levels_at_gamma_ev": 4.904, "failures": [], "structure_from_the_learned_potential": {"cubic_cell_side_angstrom": 10.803, "positions_angstrom": {"Hf": [[6.275, 10.527, 1.714], [2.165, 3.235, 5.878], [3.197, 1.169, 10.499], [0.722, 3.203, 0.765], [7.463, 2.645, 3.81], [6.076, 6.776, 9.923], [8.736, 6.658, 8.263], [9.52, 0.757, 2.081], [2.719, 6.187, 3.54], [7.545, 1.161, 7.33], [3.887, 3.098, 2.676], [7.532, 5.613, 5.166], [8.691, 4.897, 0.195], [0.37, 6.693, 5.802], [0.634, 4.718, 8.514], [10.399, 1.475, 8.961], [10.06, 2.391, 5.751], [3.792, 4.605, 10.79], [3.627, 8.396, 0.531], [4.786, 1.011, 4.867]], "O": [[8.791, 0.064, 8.594], [7.832, 7.238, 6.572], [2.461, 6.6, 5.618], [0.448, 4.149, 4.987], [10.343, 3.499, 9.879], [3.917, 2.325, 6.248], [7.444, 5.431, 9.161], [9.705, 8.445, 8.23], [7.519, 1.426, 2.149], [2.651, 8.804, 7.679], [9.309, 0.459, 6.091], [2.617, 4.6, 7.42], [4.728, 8.308, 9.496], [6.967, 4.586, 3.329], [5.641, 10.4, 3.682], [4.628, 6.486, 0.518], [7.019, 7.043, 3.685], [5.39, 3.778, 1.035], [7.575, 8.077, 9.563], [9.762, 6.445, 1.711], [10.785, 8.645, 5.86], [9.758, 0.722, 0.032], [10.617, 10.03, 2.805], [0.76, 6.696, 3.77], [4.557, 5.564, 8.961], [2.317, 7.438, 1.798], [1.133, 4.907, 2.006], [5.467, 2.47, 3.584], [5.398, 8.796, 1.374], [10.577, 8.62, 10.71], [4.11, 10.338, 6.06], [1.128, 1.491, 5.437], [9.388, 1.821, 3.85], [7.818, 3.202, 10.678], [9.65, 3.786, 1.707], [4.89, 7.745, 6.788], [6.722, 10.018, 7.078], [3.796, 5.088, 2.174], [9.419, 6.36, 4.592], [8.075, 9.184, 4.665], [10.1, 5.996, 9.843], [6.903, 0.141, 10.544], [6.736, 1.663, 5.524], [2.681, 10.251, 0.892], [4.235, 2.899, 9.702], [2.775, 2.926, 0.993], [4.502, 7.089, 3.653], [7.162, 6.148, 0.815], [8.271, 9.703, 1.603], [2.122, 7.682, 10.092], [9.997, 5.479, 7.169], [3.957, 0.182, 9.021], [6.067, 4.904, 6.225], [9.063, 2.462, 7.583], [3.163, 1.339, 3.542], [2.238, 9.563, 4.128], [4.844, 1.118, 1.041], [0.67, 2.935, 7.474], [1.747, 4.974, 10.321], [0.705, 10.655, 8.236], [8.642, 3.856, 5.061], [0.618, 1.636, 2.042], [1.354, 1.785, 10.071], [1.158, 6.762, 7.864], [6.328, 2.18, 8.468], [3.016, 4.147, 4.255]], "Y": [[1.777, 10.231, 6.1], [4.982, 3.723, 7.612], [5.821, 8.522, 4.851], [9.241, 8.222, 3.124]], "Zr": [[5.799, 5.98, 2.353], [8.652, 9.699, 10.266], [8.846, 9.367, 6.445], [10.323, 4.974, 3.297], [0.835, 8.714, 8.868], [3.276, 6.771, 7.499], [4.79, 9.587, 7.865], [0.746, 6.738, 0.635], [1.786, 10.736, 2.722], [6.221, 2.18, 10.555]]}}, "structure_relaxed_by_dft": {"cubic_cell_side_angstrom": 10.777, "positions_angstrom": {"Hf": [[6.267, 10.472, 1.71], [2.166, 3.235, 5.867], [3.176, 1.166, 10.474], [0.713, 3.188, 0.765], [7.446, 2.658, 3.758], [6.059, 6.759, 9.889], [8.717, 6.655, 8.248], [9.499, 0.745, 2.072], [2.706, 6.168, 3.544], [7.522, 1.17, 7.295], [3.884, 3.101, 2.66], [7.512, 5.613, 5.135], [8.663, 4.884, 0.187], [0.369, 6.651, 5.785], [0.625, 4.701, 8.495], [10.366, 1.486, 8.924], [10.032, 2.404, 5.724], [3.773, 4.591, 10.764], [3.618, 8.371, 0.531], [4.781, 1.019, 4.845]], "O": [[8.76, 0.098, 8.569], [7.828, 7.227, 6.549], [2.45, 6.564, 5.615], [0.461, 4.177, 4.996], [10.294, 3.496, 9.853], [3.918, 2.323, 6.237], [7.425, 5.414, 9.123], [9.657, 8.46, 8.268], [7.488, 1.419, 2.11], [2.649, 8.788, 7.666], [9.323, 0.472, 6.09], [2.586, 4.583, 7.423], [4.718, 8.306, 9.491], [6.933, 4.607, 3.296], [5.643, 10.375, 3.669], [4.601, 6.466, 0.503], [7.009, 7.058, 3.684], [5.355, 3.746, 1.026], [7.548, 8.059, 9.533], [9.723, 6.393, 1.707], [0.001, 8.614, 5.901], [9.734, 0.723, 0.029], [10.6, 9.996, 2.806], [0.746, 6.699, 3.749], [4.538, 5.547, 8.935], [2.316, 7.412, 1.796], [1.135, 4.875, 2.023], [5.461, 2.478, 3.573], [5.404, 8.711, 1.403], [10.585, 8.576, 10.71], [4.118, 10.313, 6.04], [1.133, 1.503, 5.409], [9.361, 1.807, 3.831], [7.788, 3.189, 10.645], [9.614, 3.744, 1.7], [4.882, 7.72, 6.8], [6.718, 9.992, 7.051], [3.796, 5.089, 2.173], [9.399, 6.352, 4.586], [8.081, 9.188, 4.648], [10.074, 5.984, 9.816], [6.874, 0.098, 10.505], [6.744, 1.669, 5.483], [2.674, 10.218, 0.883], [4.219, 2.882, 9.68], [2.763, 2.917, 0.987], [4.481, 7.087, 3.672], [7.139, 6.139, 0.794], [8.26, 9.676, 1.597], [2.147, 7.627, 10.053], [9.965, 5.452, 7.151], [3.922, 0.192, 8.984], [6.062, 4.886, 6.203], [9.014, 2.493, 7.535], [3.171, 1.338, 3.532], [2.242, 9.53, 4.132], [4.826, 1.08, 1.044], [0.655, 2.905, 7.463], [1.731, 4.946, 10.309], [0.698, 10.628, 8.234], [8.643, 3.869, 4.985], [0.624, 1.621, 2.036], [1.335, 1.789, 10.042], [1.135, 6.744, 7.85], [6.304, 2.155, 8.452], [3.012, 4.137, 4.248]], "Y": [[1.771, 10.224, 6.101], [4.982, 3.706, 7.604], [5.805, 8.523, 4.867], [9.231, 8.193, 3.116]], "Zr": [[5.772, 6.032, 2.34], [8.639, 9.679, 10.223], [8.841, 9.355, 6.433], [10.282, 4.951, 3.288], [0.842, 8.681, 8.842], [3.261, 6.75, 7.505], [4.788, 9.57, 7.854], [0.75, 6.723, 0.637], [1.787, 10.704, 2.723], [6.201, 2.153, 10.54]]}}, "run_times": ["melt and quench on the learned potential PET-MAD-S 1.6 (with VASP's single points, to correct its pressure), 6 runs (98 to 101 atoms): 6,397 to 8,954 s each on 4 vCPUs (AMD EPYC).", "r²SCAN+rVV10 relaxation in VASP, 6 runs (98 to 101 atoms): 399 to 617 s each on 16 vCPUs (AMD EPYC, Intel Xeon).", "r²SCAN response to a field in VASP, 4 runs (98 to 101 atoms): 1,091 to 4,182 s each on 16 vCPUs (AMD EPYC, Intel Xeon).", "r²SCAN+rVV10 force constants in VASP, 4 runs (98 to 101 atoms): 590 to 903 s each on 16 vCPUs (AMD EPYC, Intel Xeon).", "r²SCAN+rVV10 elastic constants in VASP, with no result: 2,043 s on 16 vCPUs (Intel Xeon).", "HSE06 levels in VASP, 4 runs (98 to 101 atoms): 260 to 402 s each on 16 vCPUs (AMD EPYC).", "r²SCAN optical spectrum in VASP, 4 runs (98 to 101 atoms): 537 to 1,950 s each on 16 vCPUs (AMD EPYC, Intel Xeon).", "r²SCAN+rVV10 elastic constants in VASP, 5 runs (98 to 101 atoms): 736 to 2,850 s each on 16 vCPUs (AMD EPYC, Intel Xeon)."]}